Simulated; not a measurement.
{"formula": "C19H14FN3O3", "space_group": "P-1", "property": "relaxed structure and formation energy", "method": {"name": "r²SCAN+rVV10", "program": "dft", "known_error": "On molecular and organic crystals with hydrogen in our tests, none with a Hubbard U, it put 14 formation energies 0.1 eV per atom below their measured enthalpies, and made volumes 5% too small, on average. Its competing phases and elements may have used any of our builds. Put on one zero, their energies agreed within 0.13 meV per atom in nine of ten, but about one magnetic run in fifty ended in another state."}, "notes": ["DFT took every step of the relaxation. No distortion of lower symmetry was looked for, except any that an order of spins or orbitals brings, so the crystal may be unstable against one.", "The hull is built from a list of measured and predicted phases of these elements, in the same method. Most of those were relaxed by a learned potential and then loosely by DFT, which in a few left the potential's cell as it was.", "The formation energy leaves out zero-point energy, which matters with so much hydrogen, and in our tests those of compounds rich in N–H bonds lay 0.06 to 0.19 eV per atom below their measured enthalpies.", "The cohesive energy is relative to free atoms, and not to free molecules.", "An organic compound can lie far above the hull and still keep, since its bonds change only over high barriers.", "The groups are judged by their atoms' distances, and leave out bonds to metals.", "A label such as C1 counts that element's sites, in the structure's order.", "The formation energy is relative to graphite, H₂ molecules, O₂ molecules, N₂ molecules and F₂ molecules.", "Our list of phases has no other structure of this formula, so none was compared.", "In a crystal of molecules, the gap in r²SCAN+rVV10 was typically 35 to 45% narrower than by G₀W₀ in our tests."], "caution": "Some of these results are doubtful; see the notes after them.", "values": {"formation_energy_eV_per_atom": -0.084, "energy_above_hull_meV_per_atom": 360, "cohesive_energy_eV_per_atom": 5.16, "band_gap_eV": 2.69, "gap_is_direct": false, "least_direct_gap_eV": 2.72, "density_g_per_cm3": 1.47, "volume_Å3_per_atom": 9.93, "magnetic_order": "none", "covalent_groups_of_non_metals_per_formula_unit": {"C19H14FN3O3": 1}, "dimensions_of_bonding": 0, "is_polar": false, "nearest_neighbours_Å": {"H–N": 1.02, "C–H": 1.08, "C–N": 1.16, "O–N": 1.24, "C–C": 1.35, "C–O": 1.35, "C–F": 1.36}, "neighbours": {"C1, C4 and C8": "3 C at 1.35 to 1.52 Å", "C2, C5, C7, C10, C11, C12, C14, C16 and C17": "1 H at 1.08 to 1.09 Å and 2 C at 1.38 to 1.40 Å (C–C–C 118 to 121°)", "C3": "1 H at 1.10 Å and 3 C (1 at 1.50, 1 at 1.51 and 1 at 1.52 Å)", "C6": "2 C at 1.35 and 1.46 Å and 1 O at 1.36 Å", "C9": "1 N at 1.16 Å and 1 C at 1.41 Å (N–C–C 174°)", "C13": "1 N at 1.39 Å and 2 C at 1.39 and 1.50 Å", "C15": "1 N at 1.32 Å, 1 O at 1.35 Å and 1 C at 1.39 Å", "C18": "1 F at 1.36 Å and 2 C at 1.38 Å", "C19": "3 H at 1.09 Å and 1 N at 1.45 Å", "H1, H2, H3, H4, H5, H6, H7, H8, H9, H10, H11, H12 and H13": "1 C at 1.08 to 1.10 Å", "H14": "1 N at 1.02 Å, facing 1 O at 1.91 Å (N–H···O 125°)", "O1 and O3": "1 N at 1.24 to 1.26 Å", "O2": "2 C at 1.35 and 1.36 Å (122° apart)", "N1": "1 C at 1.16 Å", "N2": "2 O at 1.24 and 1.26 Å and 1 C at 1.39 Å", "N3": "1 H at 1.02 Å and 2 C at 1.32 and 1.45 Å (C–N–C 123°)", "F": "1 C at 1.36 Å"}, "lowest_mixture_of_other_formulas": [{"formula": "C", "share_of_atoms": 0.463}, {"formula": "(NH4)2CO3·H2O", "space_group": "Pnma", "share_of_atoms": 0.212, "formation_energy_eV_per_atom": -0.855, "structure_is_from": "OQMD"}, {"formula": "NH3·H2O", "space_group": "Pbca", "share_of_atoms": 0.175, "formation_energy_eV_per_atom": -0.675}, {"formula": "NH4F", "space_group": "P-43m", "share_of_atoms": 0.15, "formation_energy_eV_per_atom": -0.962, "structure_is_from": "our own calculations"}], "energy_above_that_mixture_meV_per_atom": 360}, "structure": {"cell": {"a": 9.268, "b": 9.193, "c": 10.972, "alpha": 104.77, "beta": 110.92, "gamma": 102.39}, "sites": [["C", "2i", -0.0467, 0.309, 0.3777], ["C", "2i", -0.0164, 0.1812, 0.8168], ["C", "2i", -0.0075, 0.3478, 0.2647], ["C", "2i", 0.0254, 0.2252, 0.5877], ["C", "2i", 0.131, 0.8505, 0.4271], ["C", "2i", 0.0488, 0.2587, 0.4717], ["C", "2i", 0.1511, 0.8717, 0.3126], ["C", "2i", 0.1486, 0.7532, 0.8792], ["C", "2i", 0.1844, 0.6568, 0.6131], ["C", "2i", 0.2083, 0.9193, 0.9232], ["C", "2i", 0.1402, 0.2532, 0.8311], ["C", "2i", 0.2217, 0.6779, 0.9666], ["C", "2i", 0.1568, 0.3347, 0.2822], ["C", "2i", 0.1618, 0.2746, 0.7173], ["C", "2i", 0.2513, 0.2893, 0.3863], ["C", "2i", 0.339, 1.0106, 0.0538], ["C", "2i", 0.3531, 0.7663, 0.0967], ["C", "2i", 0.408, 0.9306, 0.1372], ["C", "2i", 0.5039, 0.7426, 0.4579], ["H", "2i", -0.0337, 0.167, 0.9062], ["H", "2i", 0.0015, 0.4727, 0.2793], ["H", "2i", 0.1533, 0.9787, 0.8548], ["H", "2i", 0.173, 0.5495, 0.9352], ["H", "2i", 0.2354, 0.8949, 0.5286], ["H", "2i", 0.2724, 0.9299, 0.324], ["H", "2i", 0.2452, 0.296, 0.9324], ["H", "2i", 0.2828, 0.3348, 0.7293], ["H", "2i", 0.3869, 0.1399, 0.0905], ["H", "2i", 0.3808, 0.7237, 0.4504], ["H", "2i", 0.4083, 0.7078, 0.1656], ["H", "2i", 0.498, 0.658, 0.3647], ["H", "2i", 0.4436, 0.136, 0.5361], ["H", "2i", 0.4566, 0.3196, 0.36], ["O", "2i", 0.1456, 0.4601, 0.1289], ["O", "2i", 0.1924, 0.2443, 0.4724], ["O", "2i", 0.3594, 0.3878, 0.209], ["N", "2i", 0.2953, 0.6189, 0.6112], ["N", "2i", 0.2232, 0.3959, 0.2034], ["N", "2i", 0.401, 0.2842, 0.4177], ["F", "2i", 0.466, 0.9826, 0.734]], "relaxed_in": "r²SCAN+rVV10", "before_relaxation": {"source": "a measured one from the Crystallography Open Database", "space_group": "P-1", "cell": {"a": 9.39, "b": 9.975, "c": 11.132, "alpha": 98.77, "beta": 113.99, "gamma": 109.52}, "sites": [["C", "2i", 0.0012, 0.3064, 0.3898], ["C", "2i", 0.0382, 0.2046, 0.8361], ["C", "2i", 0.0398, 0.3466, 0.2775], ["C", "2i", 0.0753, 0.235, 0.6067], ["C", "2i", 0.0837, 0.8575, 0.4106], ["C", "2i", 0.0949, 0.2622, 0.4868], ["C", "2i", 0.1012, 0.8717, 0.2953], ["C", "2i", 0.1133, 0.7523, 0.8671], ["C", "2i", 0.1374, 0.6685, 0.6046], ["C", "2i", 0.1702, 0.906, 0.9131], ["C", "2i", 0.1974, 0.2941, 0.854], ["C", "2i", 0.2002, 0.6882, 0.9529], ["C", "2i", 0.2079, 0.3423, 0.3036], ["C", "2i", 0.2172, 0.3095, 0.7398], ["C", "2i", 0.298, 0.2933, 0.4053], ["C", "2i", 0.3112, 0.9951, 0.0436], ["C", "2i", 0.3422, 0.7764, 0.083], ["C", "2i", 0.393, 0.9269, 0.1245], ["C", "2i", 0.4686, 0.7677, 0.455], ["H", "2i", 0.0251, 0.1959, 0.9134], ["H", "2i", 0.0571, 0.451, 0.2879], ["H", "2i", 0.1129, 0.9507, 0.8556], ["H", "2i", 0.163, 0.5843, 0.923], ["H", "2i", 0.1788, 0.9101, 0.4998], ["H", "2i", 0.2085, 0.9336, 0.3071], ["H", "2i", 0.2924, 0.3445, 0.9434], ["H", "2i", 0.3254, 0.3697, 0.7521], ["H", "2i", 0.349, 0.0989, 0.075], ["H", "2i", 0.365, 0.765, 0.4541], ["H", "2i", 0.4015, 0.7332, 0.1409], ["H", "2i", 0.4388, 0.7028, 0.3669], ["H", "2i", 0.456, 0.1309, 0.5293], ["H", "2i", 0.4904, 0.3091, 0.3841], ["O", "2i", 0.2032, 0.4606, 0.1459], ["O", "2i", 0.2376, 0.2474, 0.491], ["O", "2i", 0.4155, 0.4, 0.2361], ["N", "2i", 0.2459, 0.6423, 0.6037], ["N", "2i", 0.2782, 0.4027, 0.2254], ["N", "2i", 0.4436, 0.2834, 0.4344], ["F", "2i", 0.4699, 0.987, 0.7459]]}}, "measured": ["Measured at an unlisted temperature: a = 9.390 Å, b = 9.975 Å, c = 11.132 Å, α = 98.77°, β = 113.99° and γ = 109.52° (Vishnupriya et al., Acta Crystallographica E, 2013; COD 2237757). The relaxed volume is 6.1% smaller. In the measured cell, the relaxed fractional coordinates put the farthest atom 0.83 Å from its measured place. One C atom's 2 nearest C in the measured crystal lie at a mean of 1.35 Å, and in the relaxed one the same atoms lie at a mean of 1.38 Å. Either the calculation or the measurement may be at fault, since published coordinates are often much less sure than the cell."], "notes_on_the_results": {"notes": ["The crystal's relaxation moved far from the starting structure.", "Its volume ends 6% smaller and its cell's b ends 8% shorter than in the measured structure from which it began. The calculation leaves out thermal and zero-point expansion.", "The strongest bonds, judged by their lengths, form separate C₁₉H₁₄O₃N₃F groups, and the shortest contact between those is H–N at 2.13 Å. Between atoms other than H it is N–N at 2.92 Å.", "The NH₄F in the mixture lies 11 meV per atom below a measured form, which is in space group P6_3mc (COD 2107259).", "No moments survive from a start with parallel spins.", "The band gap is indirect, from the zone-boundary point k = (0, 0.5, −0.5) to the zone-boundary point k = (0, 0.5, 0). The least direct gap lies at a point near k = (0.07, 0.27, −0.12). Here k is in the reciprocal axes of the conventional cell."]}, "run_times": {"relaxation_and_ground_state": ["The learned potential PET-MAD, first guess at the structure, which DFT may not use (80 atoms): 74 s on 4 vCPUs (AMD EPYC).", "r²SCAN+rVV10 single point, 2 runs (80 atoms, 12 k-points, spin-polarised): 20 to 38 s each on 16 vCPUs (Intel Xeon).", "r²SCAN+rVV10 relaxation, 7 runs (80 atoms): from 17 s (12 k-points, 2 steps) to 1.9 min (18 k-points, 13 steps) on 16 vCPUs (Intel Xeon), summing to 5.8 min.", "r²SCAN+rVV10 single point with band energies, 3 runs (80 atoms, 18 k-points): from 20 s (bands at 15 k-points) to 40 s (bands at 60 k-points) on 16 vCPUs (Intel Xeon), summing to 98 s.", "Together these used 2.3 vCPU-hours."]}}